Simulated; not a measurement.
{"formula": "Sn6SbSe3S2", "space_group": "C2/m", "property": "Mössbauer parameters", "of": {"nucleus": "121Sb"}, "method": {"name": "r²SCAN+rVV10", "program": "dft", "known_error": "In our tests its isomer shifts missed 16 measured ones by 0.5 mm/s on average, and its quadrupole couplings missed 83 measured ones of various elements, three of them Sb's, by 10% in the median."}, "notes": ["The parameters are for atoms at rest. Velocities are for the γ ray of 37.13 keV. The coupling is eQVzz, for the ground level's tabulated quadrupole moment Q of −543 mb (Stone, IAEA, INDC(NDS)-0833, 2021).", "The isomer shift is against InSb, from the density at the nucleus by a straight line that is fitted to the measured shifts of 16 sites. In our tests that line put InSb itself at +0.47 mm/s, and not at zero. How well it ranks similar crystals hasn't been tested.", "Spin–orbit coupling is left out, which can move the gradients at and beside Sn and Sb. In our tests it moved some heavy elements' by next to nothing, and Bi's in Bi₂Se₃ by over half."], "caution": "Some of these results are doubtful; see the notes after them.", "values": {"sites": {"Sb": {"isomer_shift_mm_per_s": -0.15, "quadrupole_coupling_mm_per_s": -3.87, "Vzz_1e21_V_per_m2": 8.84, "asymmetry": 0.61, "Vzz_axis": "at 75° to its shortest bond (to Sn)"}}}, "structure": {"cell": {"a": 7.194, "b": 12.756, "c": 7.268, "beta": 109.3}, "sites": [["Sn", "4i", 0.2516, 0, 0.7417], ["Sn", "8j", 0.2476, 0.3289, 0.7603], ["Sb", "2a", 0, 0, 0], ["Se", "2d", 0, 0.5, 0.5], ["Se", "4h", 0, 0.1554, 0.5], ["S", "4g", 0, 0.3249, 0]], "relaxed_in": "r²SCAN+rVV10", "starting_structure": "a calculated one from the Alexandria database"}, "ground_state": {"method": "r²SCAN+rVV10", "program": "dft", "energy_above_hull_meV_per_atom": 87, "magnetic_order": "none"}, "notes_on_the_results": {"notes": ["At Sb, a coarser mesh of k-points changes the quadrupole coupling by 0.40 mm/s.", "By Löwdin's projections, Sb's valence shell holds 1.58 s and 3.53 p electrons, of which the p orbital along the axis of Vzz holds 1.14 electrons, and the two across it 1.20 each on average. These counts move charge from anions to cations, so they compare only between sites with like neighbours, and to about 0.03 electron. In our tests an imbalance of under 0.2 electron followed the gradient poorly. In a few test crystals an s electron was worth about −19 mm/s of shift, and a p electron +1."]}, "run_times": {"this_property": ["r²SCAN+rVV10 single point with electric field gradients, 2 runs (12 atoms): 20 s (288 k-points) and 25 s (600 k-points) on 16 vCPUs (AMD EPYC).", "r²SCAN+rVV10 single point (12 atoms, 288 k-points): 30 s on 16 vCPUs (AMD EPYC).", "Together these used 20 vCPU-minutes."]}}